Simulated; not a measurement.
{"series": "A free film of polar orthorhombic (Pca2₁) ZrO2 with (111) faces, 5 layers of cations thick, at its crystal's own lattice, with n × (H2O taken up) on each face of the cell, with 1 × (H⁺ taken off on the polarisation's positive face and H⁺ added on its negative one) in the cell", "what_changes": "the number n", "about": "These values are gathered from the members' own records, and the series may have further members that aren't given here. A pair of members is compared in the methods that have both. The methods disagree on it if two put it in opposite orders, each by more than any stated margin, and it's otherwise too close to tell if one is within that margin. Signs are counted likewise. A percentage is null where the mean size is within the margin. Agreement between methods doesn't show that they're right.", "quantities": [{"quantity": "the mean surface energy of its two faces, against free H2O at 0 K, in J/m²", "methods_and_checks": ["Single points, in VASP unless another code is named, on r²SCAN+rVV10 structures that the learned potential PET-MAD searched, at 0 K with static nuclei. One-shot HSE06 is HSE06's energy and levels on r²SCAN+rVV10's orbitals, without self-consistency. It hasn't been checked against measurements. A search with twice the effort, from another seed, found a lower form, by over 0.02 J/m², in 3 of 34 films with an ending or moved ions that keep their phase. The largest gain was 0.09 J/m², or 8% of their mean surface energy. The records give the forms so found, but a film with no such start may have missed as much."], "members": [{"member": "n = 1", "r²SCAN+rVV10": 0.923, "r²SCAN": 0.744, "PBEsol": 0.709, "LDA": 0.803, "one-shot HSE06": 0.722}, {"member": "n = 2", "r²SCAN+rVV10": 0.433, "r²SCAN": 0.313, "PBEsol": 0.284, "LDA": 0.236, "one-shot HSE06": 0.357}, {"member": "n = 3", "r²SCAN+rVV10": 0.023, "r²SCAN": -0.037, "PBEsol": -0.081, "LDA": -0.294, "one-shot HSE06": 0.073}, {"member": "n = 4", "note": "Some of its molecules are on no cation, and its levels depend on how those are turned, so they aren't compared.", "r²SCAN+rVV10": -0.319, "r²SCAN": -0.338, "PBEsol": -0.399, "LDA": -0.732, "one-shot HSE06": -0.181}], "agreement": {"margin": 0.02, "all methods": {"on_each_member's_sign": {"agree": 3, "disagree": 1}, "on_each_pair's_order": {"agree": 6, "disagree": 0}}, "r²SCAN against r²SCAN+rVV10": {"on_each_member's_sign": {"agree": 3, "disagree": 1}, "on_each_pair's_order": {"agree": 6, "disagree": 0}, "mean_difference": -0.0945, "mean_absolute_difference_as_percent_of_the_mean_size": 22.3, "mean_absolute_difference_in_changes_between_members_as_percent_of_their_mean_size": 13.1}, "PBEsol against r²SCAN+rVV10": {"on_each_member's_sign": {"agree": 3, "disagree": 1}, "on_each_pair's_order": {"agree": 6, "disagree": 0}, "mean_difference": -0.137, "mean_absolute_difference_as_percent_of_the_mean_size": 32.2, "mean_absolute_difference_in_changes_between_members_as_percent_of_their_mean_size": 10.8}, "LDA against r²SCAN+rVV10": {"on_each_member's_sign": {"agree": 3, "disagree": 1}, "on_each_pair's_order": {"agree": 6, "disagree": 0}, "mean_difference": -0.262, "mean_absolute_difference_as_percent_of_the_mean_size": 61.7, "mean_absolute_difference_in_changes_between_members_as_percent_of_their_mean_size": 24.2}, "one-shot HSE06 against r²SCAN+rVV10": {"on_each_member's_sign": {"agree": 4, "disagree": 0}, "on_each_pair's_order": {"agree": 6, "disagree": 0}, "mean_difference": -0.0223, "mean_absolute_difference_as_percent_of_the_mean_size": 27.4, "mean_absolute_difference_in_changes_between_members_as_percent_of_their_mean_size": 27.6}}}, {"quantity": "the film's energy over the compound's usual crystal, against free H2O at 0 K, in meV per cation", "methods_and_checks": ["Single points, in VASP unless another code is named, on r²SCAN+rVV10 structures that the learned potential PET-MAD searched, at 0 K with static nuclei. One-shot HSE06 is HSE06's energy and levels on r²SCAN+rVV10's orbitals, without self-consistency. It hasn't been checked against measurements. A search with twice the effort, from another seed, found a lower form, by over 0.02 J/m², in 3 of 34 films with an ending or moved ions that keep their phase. The largest gain was 0.09 J/m², or 8% of their mean surface energy. The records give the forms so found, but a film with no such start may have missed as much."], "members": [{"member": "n = 1", "r²SCAN+rVV10": 298.4, "r²SCAN": 262.6, "PBEsol": 254.6, "LDA": 269.4, "one-shot HSE06": 268.7}, {"member": "n = 2", "r²SCAN+rVV10": 158.4, "r²SCAN": 139.4, "PBEsol": 133.5, "LDA": 107.4, "one-shot HSE06": 164.3}, {"member": "n = 3", "r²SCAN+rVV10": 41.2, "r²SCAN": 39.4, "PBEsol": 29.0, "LDA": -43.7, "one-shot HSE06": 83.4}, {"member": "n = 4", "note": "Some of its molecules are on no cation, and its levels depend on how those are turned, so they aren't compared.", "r²SCAN+rVV10": -56.4, "r²SCAN": -46.6, "PBEsol": -61.6, "LDA": -169.0, "one-shot HSE06": 10.8}], "agreement": {"margin": 3.0, "all methods": {"on_each_member's_sign": {"agree": 2, "disagree": 2}, "on_each_pair's_order": {"agree": 6, "disagree": 0}}, "r²SCAN against r²SCAN+rVV10": {"on_each_member's_sign": {"agree": 4, "disagree": 0}, "on_each_pair's_order": {"agree": 6, "disagree": 0}, "mean_difference": -11.7, "mean_absolute_difference_as_percent_of_the_mean_size": 12.0, "mean_absolute_difference_in_changes_between_members_as_percent_of_their_mean_size": 13.0}, "PBEsol against r²SCAN+rVV10": {"on_each_member's_sign": {"agree": 4, "disagree": 0}, "on_each_pair's_order": {"agree": 6, "disagree": 0}, "mean_difference": -21.5, "mean_absolute_difference_as_percent_of_the_mean_size": 15.5, "mean_absolute_difference_in_changes_between_members_as_percent_of_their_mean_size": 10.9}, "LDA against r²SCAN+rVV10": {"on_each_member's_sign": {"agree": 3, "disagree": 1}, "on_each_pair's_order": {"agree": 6, "disagree": 0}, "mean_difference": -69.4, "mean_absolute_difference_as_percent_of_the_mean_size": 50.1, "mean_absolute_difference_in_changes_between_members_as_percent_of_their_mean_size": 24.1}, "one-shot HSE06 against r²SCAN+rVV10": {"on_each_member's_sign": {"agree": 3, "disagree": 1}, "on_each_pair's_order": {"agree": 6, "disagree": 0}, "mean_difference": 21.4, "mean_absolute_difference_as_percent_of_the_mean_size": 26.2, "mean_absolute_difference_in_changes_between_members_as_percent_of_their_mean_size": 27.7}}}, {"quantity": "the film's gap, in eV", "methods_and_checks": ["Single points, in VASP unless another code is named, on r²SCAN+rVV10 structures that the learned potential PET-MAD searched, at 0 K with static nuclei. One-shot HSE06 is HSE06's energy and levels on r²SCAN+rVV10's orbitals, without self-consistency. The crystals' ionisation energies in HSE06, one-shot or self-consistent, against 9 from photoemission on oxides and GaN: 7% off on average (our mark is 10%), and 3 are too large in size; the changes between them are 71% off (mark 50%), and 24 of 27 go the right way. This missed our marks. A search with twice the effort, from another seed, found a lower form, by over 0.02 J/m², in 3 of 34 films with an ending or moved ions that keep their phase. The largest gain was 0.09 J/m², or 8% of their mean surface energy. The records give the forms so found, but a film with no such start may have missed as much. With hydrogen on the faces, the levels depend on which of several nearly tied arrangements is lowest. In 33 of our first 94 watered films with several forms, those within 0.1 eV of each other differed by over 0.5 eV in the vacuum's step, and by up to 1.9 eV, or 30% of an ionisation energy. One-shot gaps are wider than self-consistent ones by 10% in TiO2, 32% in CeO2, and within 5% of them in our other compounds that had both."], "members": [{"member": "n = 1", "r²SCAN+rVV10": 4.09, "one-shot HSE06": 5.31}, {"member": "n = 2", "r²SCAN+rVV10": 4.39, "one-shot HSE06": 5.6}, {"member": "n = 3", "r²SCAN+rVV10": 4.43, "one-shot HSE06": 5.66}, {"member": "n = 4", "note": "Some of its molecules are on no cation, and its levels depend on how those are turned, so they aren't compared."}], "agreement": {"margin": 0.05, "one-shot HSE06 against r²SCAN+rVV10": {"on_each_member's_sign": {"agree": 3, "disagree": 0}, "on_each_pair's_order": {"agree": 2, "disagree": 0, "too_close_to_tell": 1}, "mean_difference": 1.22, "mean_absolute_difference_as_percent_of_the_mean_size": 28.4, "mean_absolute_difference_in_changes_between_members_as_percent_of_their_mean_size": 5.9}}}, {"quantity": "the crystal's ionisation energy through the film's faces, as their mean, in eV", "methods_and_checks": ["Single points, in VASP unless another code is named, on r²SCAN+rVV10 structures that the learned potential PET-MAD searched, at 0 K with static nuclei. One-shot HSE06 is HSE06's energy and levels on r²SCAN+rVV10's orbitals, without self-consistency. The crystals' ionisation energies in HSE06, one-shot or self-consistent, against 9 from photoemission on oxides and GaN: 7% off on average (our mark is 10%), and 3 are too large in size; the changes between them are 71% off (mark 50%), and 24 of 27 go the right way. This missed our marks. A search with twice the effort, from another seed, found a lower form, by over 0.02 J/m², in 3 of 34 films with an ending or moved ions that keep their phase. The largest gain was 0.09 J/m², or 8% of their mean surface energy. The records give the forms so found, but a film with no such start may have missed as much. With hydrogen on the faces, the levels depend on which of several nearly tied arrangements is lowest. In 33 of our first 94 watered films with several forms, those within 0.1 eV of each other differed by over 0.5 eV in the vacuum's step, and by up to 1.9 eV, or 30% of an ionisation energy. One-shot gaps are wider than self-consistent ones by 10% in TiO2, 32% in CeO2, and within 5% of them in our other compounds that had both."], "members": [{"member": "n = 1", "r²SCAN+rVV10": 6.84, "one-shot HSE06": 7.58}, {"member": "n = 2", "r²SCAN+rVV10": 6.34, "one-shot HSE06": 7.08}, {"member": "n = 3", "r²SCAN+rVV10": 6.03, "one-shot HSE06": 6.77}, {"member": "n = 4", "note": "Some of its molecules are on no cation, and its levels depend on how those are turned, so they aren't compared."}], "agreement": {"margin": 0.05, "one-shot HSE06 against r²SCAN+rVV10": {"on_each_member's_sign": {"agree": 3, "disagree": 0}, "on_each_pair's_order": {"agree": 3, "disagree": 0}, "mean_difference": 0.74, "mean_absolute_difference_as_percent_of_the_mean_size": 11.6, "mean_absolute_difference_in_changes_between_members_as_percent_of_their_mean_size": 0.0}}}, {"quantity": "the energy of the change from the bare film, against free H2O at 0 K, in eV for the whole cell", "methods_and_checks": ["Single points, in VASP unless another code is named, on r²SCAN+rVV10 structures that the learned potential PET-MAD searched, at 0 K with static nuclei. One-shot HSE06 is HSE06's energy and levels on r²SCAN+rVV10's orbitals, without self-consistency. It hasn't been checked against measurements. A search with twice the effort, from another seed, found a lower form, by over 0.02 J/m², in 3 of 34 films with an ending or moved ions that keep their phase. The largest gain was 0.09 J/m², or 8% of their mean surface energy. The records give the forms so found, but a film with no such start may have missed as much."], "members": [{"member": "n = 1", "r²SCAN+rVV10": -3.803, "r²SCAN": -3.451, "PBEsol": -3.328, "LDA": -4.175, "one-shot HSE06": -2.988}, {"member": "n = 2", "r²SCAN+rVV10": -6.603, "r²SCAN": -5.914, "PBEsol": -5.751, "LDA": -7.415, "one-shot HSE06": -5.075}, {"member": "n = 3", "r²SCAN+rVV10": -8.947, "r²SCAN": -7.914, "PBEsol": -7.84, "LDA": -10.439, "one-shot HSE06": -6.694}, {"member": "n = 4", "note": "Some of its molecules are on no cation, and its levels depend on how those are turned, so they aren't compared.", "r²SCAN+rVV10": -10.898, "r²SCAN": -9.634, "PBEsol": -9.652, "LDA": -12.945, "one-shot HSE06": -8.146}], "agreement": {"margin": 0.03, "all methods": {"on_each_member's_sign": {"agree": 4, "disagree": 0}, "on_each_pair's_order": {"agree": 6, "disagree": 0}}, "r²SCAN against r²SCAN+rVV10": {"on_each_member's_sign": {"agree": 4, "disagree": 0}, "on_each_pair's_order": {"agree": 6, "disagree": 0}, "mean_difference": 0.834, "mean_absolute_difference_as_percent_of_the_mean_size": 11.0, "mean_absolute_difference_in_changes_between_members_as_percent_of_their_mean_size": 13.0}, "PBEsol against r²SCAN+rVV10": {"on_each_member's_sign": {"agree": 4, "disagree": 0}, "on_each_pair's_order": {"agree": 6, "disagree": 0}, "mean_difference": 0.92, "mean_absolute_difference_as_percent_of_the_mean_size": 12.2, "mean_absolute_difference_in_changes_between_members_as_percent_of_their_mean_size": 10.9}, "LDA against r²SCAN+rVV10": {"on_each_member's_sign": {"agree": 4, "disagree": 0}, "on_each_pair's_order": {"agree": 6, "disagree": 0}, "mean_difference": -1.18, "mean_absolute_difference_as_percent_of_the_mean_size": 15.6, "mean_absolute_difference_in_changes_between_members_as_percent_of_their_mean_size": 24.1}, "one-shot HSE06 against r²SCAN+rVV10": {"on_each_member's_sign": {"agree": 4, "disagree": 0}, "on_each_pair's_order": {"agree": 6, "disagree": 0}, "mean_difference": 1.84, "mean_absolute_difference_as_percent_of_the_mean_size": 24.3, "mean_absolute_difference_in_changes_between_members_as_percent_of_their_mean_size": 27.7}}}, {"quantity": "the mean surface stress, in N/m", "methods_and_checks": ["Single points, in VASP unless another code is named, on r²SCAN+rVV10 structures that the learned potential PET-MAD searched, at 0 K with static nuclei. One-shot HSE06 is HSE06's energy and levels on r²SCAN+rVV10's orbitals, without self-consistency. It hasn't been checked against measurements. A search with twice the effort, from another seed, found a lower form, by over 0.02 J/m², in 3 of 34 films with an ending or moved ions that keep their phase. The largest gain was 0.09 J/m², or 8% of their mean surface energy. The records give the forms so found, but a film with no such start may have missed as much."], "members": [{"member": "n = 1", "r²SCAN+rVV10": 3.35}, {"member": "n = 2", "r²SCAN+rVV10": 2.58}, {"member": "n = 3", "r²SCAN+rVV10": 1.23}, {"member": "n = 4", "note": "Some of its molecules are on no cation, and its levels depend on how those are turned, so they aren't compared.", "r²SCAN+rVV10": 0.92}]}, {"quantity": "the vacuum's level beside the polarisation's negative face, over that beside its positive one, in eV", "methods_and_checks": ["Single points, in VASP unless another code is named, on r²SCAN+rVV10 structures that the learned potential PET-MAD searched, at 0 K with static nuclei. One-shot HSE06 is HSE06's energy and levels on r²SCAN+rVV10's orbitals, without self-consistency. It hasn't been checked against measurements. A search with twice the effort, from another seed, found a lower form, by over 0.02 J/m², in 3 of 34 films with an ending or moved ions that keep their phase. The largest gain was 0.09 J/m², or 8% of their mean surface energy. The records give the forms so found, but a film with no such start may have missed as much. With hydrogen on the faces, the levels depend on which of several nearly tied arrangements is lowest. In 33 of our first 94 watered films with several forms, those within 0.1 eV of each other differed by over 0.5 eV in the vacuum's step, and by up to 1.9 eV, or 30% of an ionisation energy."], "members": [{"member": "n = 1", "r²SCAN+rVV10": -0.02, "r²SCAN": -0.01, "PBEsol": -0.04, "LDA": -0.06}, {"member": "n = 2", "r²SCAN+rVV10": 0.48, "r²SCAN": 0.48, "PBEsol": 0.45, "LDA": 0.46}, {"member": "n = 3", "r²SCAN+rVV10": 0.43, "r²SCAN": 0.43, "PBEsol": 0.43, "LDA": 0.46}], "agreement": {"margin": 0.05, "all methods": {"on_each_member's_sign": {"agree": 2, "disagree": 0, "too_close_to_tell": 1}, "on_each_pair's_order": {"agree": 2, "disagree": 0, "too_close_to_tell": 1}}, "r²SCAN against r²SCAN+rVV10": {"on_each_member's_sign": {"agree": 2, "disagree": 0, "too_close_to_tell": 1}, "on_each_pair's_order": {"agree": 2, "disagree": 0, "too_close_to_tell": 1}, "mean_difference": 0.00333, "mean_absolute_difference_as_percent_of_the_mean_size": 1.1, "mean_absolute_difference_in_changes_between_members_as_percent_of_their_mean_size": 2.0}, "PBEsol against r²SCAN+rVV10": {"on_each_member's_sign": {"agree": 2, "disagree": 0, "too_close_to_tell": 1}, "on_each_pair's_order": {"agree": 2, "disagree": 0, "too_close_to_tell": 1}, "mean_difference": -0.0167, "mean_absolute_difference_as_percent_of_the_mean_size": 5.4, "mean_absolute_difference_in_changes_between_members_as_percent_of_their_mean_size": 6.0}, "LDA against r²SCAN+rVV10": {"on_each_member's_sign": {"agree": 2, "disagree": 0, "too_close_to_tell": 1}, "on_each_pair's_order": {"agree": 2, "disagree": 0, "too_close_to_tell": 1}, "mean_difference": -0.01, "mean_absolute_difference_as_percent_of_the_mean_size": 9.7, "mean_absolute_difference_in_changes_between_members_as_percent_of_their_mean_size": 14.0}}}, {"quantity": "the polar shift in the film's middle, as a percentage of the crystal's", "methods_and_checks": ["Single points, in VASP unless another code is named, on r²SCAN+rVV10 structures that the learned potential PET-MAD searched, at 0 K with static nuclei. One-shot HSE06 is HSE06's energy and levels on r²SCAN+rVV10's orbitals, without self-consistency. It hasn't been checked against measurements. A search with twice the effort, from another seed, found a lower form, by over 0.02 J/m², in 3 of 34 films with an ending or moved ions that keep their phase. The largest gain was 0.09 J/m², or 8% of their mean surface energy. The records give the forms so found, but a film with no such start may have missed as much. With hydrogen on the faces, the levels depend on which of several nearly tied arrangements is lowest. In 33 of our first 94 watered films with several forms, those within 0.1 eV of each other differed by over 0.5 eV in the vacuum's step, and by up to 1.9 eV, or 30% of an ionisation energy."], "members": [{"member": "n = 1", "r²SCAN+rVV10": 104.0}, {"member": "n = 2", "r²SCAN+rVV10": 105.0}, {"member": "n = 3", "r²SCAN+rVV10": 106.0}, {"member": "n = 4", "note": "Some of its molecules are on no cation, and its levels depend on how those are turned, so they aren't compared.", "r²SCAN+rVV10": 104.0}]}]}